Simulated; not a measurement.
{"formula": "SmTe2", "space_group": "P4/nmm", "property": "phonon-limited electrical resistivity", "method": {"name": "An attempt at harmonic phonons and their coupling to the electrons by linear response in r²SCAN, without spin–orbit coupling", "program": "our DFT code", "known_error": "In our tests, several metals that have been made had an imaginary phonon in PBEsol, and of the 48 that didn't, three had one in r²SCAN."}, "notes": ["The second relaxation and the linear response have no dispersion forces.", "The remaining notes are on the crystal's structure and ground state.", "Sm is calculated as trivalent, with its 4f electrons held in the core, so their moment and levels are left out. Its PAW file is pslibrary's, regenerated with an added f projector that was set by agreement with VASP.", "The ground state's values with spin–orbit coupling are our DFT code's without it, plus the changes that VASP finds in r²SCAN, since our DFT code can't add it with our PAW files that hold 4f electrons in the core."], "structure": {"origin_choice": 2, "cell": {"a": 4.466, "c": 8.971}, "sites": [["Sm", "2c", 0.25, 0.25, 0.2708], ["Te", "2a", 0.75, 0.25, 0], ["Te", "2c", 0.25, 0.25, 0.6299]], "relaxed_in": "r²SCAN+rVV10", "starting_structure": "a calculated one from the Materials Project"}, "values": {"resistivity_300K_microohm_cm": null}, "ground_state": {"method": "r²SCAN+rVV10", "program": "our DFT code", "energy_above_hull_meV_per_atom": 16, "magnetic_order_without_4f_moments": "none"}, "notes_on_the_results": {"notes": ["No value is given. In r²SCAN it has an imaginary harmonic phonon, of 4.0i meV at q = (0.5, 0, 0) in the reciprocal axes of the cell that is given. The crystal may distort, or be held by its atoms' own motion, or the functional may be wrong. A mode this small can also come from too few k-points. Over the two modes of that frequency, Te has 84% of the atoms' mean square displacement and Sm 16%. That displacement is 100% in the plane of a and b. Of the mean square motion between Te and its nearest neighbours (Te and Sm), 39% is along the bonds and the rest across them. For the linear response, the crystal was first relaxed again in r²SCAN, where its volume is 1.7% larger."]}, "run_times": {"this_property": ["Our DFT code, r²SCAN single point, 2 runs (6 atoms): 8 s (75 k-points) and 18 s (486 k-points) on 4 vCPUs (Intel Xeon).", "Our DFT code, r²SCAN relaxation (6 atoms, 216 k-points, 5 steps): 12 s on 4 vCPUs (Intel Xeon).", "Our DFT code, r²SCAN DFPT electron–phonon coupling with its ground state, Boltzmann resistivity and Eliashberg equations, stopped early after an imaginary phonon (6 atoms, 216 k-points, 8-point q-mesh): 2.4 min on 16 vCPUs (Intel Xeon).", "Together these used 41 vCPU-minutes."]}}